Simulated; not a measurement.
{"formula": "Ca3CuAg2", "space_group": "Pnma", "property": "relaxed structure and formation energy", "method": {"name": "r²SCAN", "program": "dft", "known_error": "On alloys and other crystals with few anions or none in our tests, it missed measured formation enthalpies by 0.05 eV per atom and volumes by 1.5% on average. Its competing phases and elements may have used any of our builds. Put on one zero, their energies agreed within 0.13 meV per atom in nine of ten, but about one magnetic run in fifty ended in another state."}, "notes": ["A learned potential took the relaxation's first steps, and DFT finished it. No distortion of lower symmetry was looked for, except any that an order of spins or orbitals brings, so the crystal may be unstable against one.", "The hull is built from a list of measured and predicted phases of these elements, in the same method. Most of those were relaxed by a learned potential and then loosely by DFT, which in a few left the potential's cell as it was.", "In our tests the cohesive energies of 22 transition metals missed by 0.4 eV per atom on average, and a compound carries its elements' errors in proportion.", "The states at the Fermi level are averaged over about 0.1 eV.", "A label such as Ca1 counts that element's sites, in the structure's order.", "The formation energy is relative to fcc Ca, fcc Cu and fcc Ag.", "Our list of phases has no other structure of this formula, so none was compared."], "values": {"formation_energy_eV_per_atom": -0.225, "energy_above_hull_meV_per_atom": 17, "cohesive_energy_eV_per_atom": 2.87, "band_gap_eV": 0.0, "states_at_fermi_level_per_eV_per_atom": 0.38, "unenhanced_sommerfeld_coefficient_mJ_per_K2_per_mol_of_atoms": 0.91, "density_g_per_cm3": 4.24, "volume_Å3_per_atom": 26.08, "magnetic_order": "none", "dimensions_of_bonding": 3, "is_polar": false, "nearest_neighbours_Å": {"Cu–Ag": 2.62, "Ca–Cu": 3.02}, "neighbours": {"Ca1": "1 Cu at 3.07 Å, 5 Ag (2 at 3.14, 2 at 3.20 and 1 at 3.33 Å) and 7 Ca at 3.91 to 4.10 Å", "Ca2": "2 Cu at 3.02 Å, 5 Ag (4 at 3.15 to 3.23 and 1 at 3.72 Å) and 3 Ca (1 at 3.64 and 2 at 3.81 Å)", "Ca3": "3 Cu (1 at 3.03 and 2 at 3.10 Å), 5 Ag (3 at 3.14 and 2 at 3.20 Å) and 5 Ca (1 at 3.64, 2 at 3.81 and 2 at 3.86 Å)", "Cu": "3 Ag at 2.62 Å and 6 Ca at 3.02 to 3.10 Å", "Ag1": "1 Cu at 2.62 Å and 8 Ca at 3.20 to 3.72 Å", "Ag2": "2 Cu at 2.62 Å (113° apart) and 7 Ca (5 at 3.14, 1 at 3.15 and 1 at 3.18 Å)"}, "lowest_mixture_of_other_formulas": [{"formula": "Ca5Ag3", "space_group": "I4/mcm", "share_of_atoms": 0.533, "formation_energy_eV_per_atom": -0.257, "structure_is_from": "the Materials Project"}, {"formula": "CaAg", "space_group": "Cmcm", "share_of_atoms": 0.267, "formation_energy_eV_per_atom": -0.306, "structure_is_from": "the Materials Project"}, {"formula": "CaCu5", "space_group": "P6/mmm", "share_of_atoms": 0.2, "formation_energy_eV_per_atom": -0.115, "structure_is_from": "the Materials Project"}], "energy_above_that_mixture_meV_per_atom": 17}, "structure": {"cell": {"a": 12.038, "b": 4.377, "c": 11.881}, "sites": [["Ca", "4c", 0.0496, 0.25, 0.127], ["Ca", "4c", 0.2192, 0.25, 0.8007], ["Ca", "4c", 0.3816, 0.25, 0.0589], ["Cu", "4c", 0.1243, 0.25, 0.3739], ["Ag", "4c", 0.3027, 0.25, 0.4996], ["Ag", "4c", 0.4802, 0.25, 0.8141]], "relaxed_in": "r²SCAN", "before_relaxation": {"source": "a calculated one from the Alexandria database", "space_group": "Pnma", "cell": {"a": 12.169, "b": 4.357, "c": 12.106}, "sites": [["Ca", "4c", 0.0486, 0.25, 0.1269], ["Ca", "4c", 0.2193, 0.25, 0.8012], ["Ca", "4c", 0.3804, 0.25, 0.0581], ["Cu", "4c", 0.1254, 0.25, 0.3747], ["Ag", "4c", 0.3059, 0.25, 0.5003], ["Ag", "4c", 0.4832, 0.25, 0.8127]]}}, "notes_on_the_results": {"notes": ["The relaxed crystal is itself among the listed phases, one from Alexandria.", "No lower state came from starting with parallel spins."]}, "run_times": {"relaxation_and_ground_state": ["The learned potential PET-MAD, first guess at the structure, which DFT may not use (24 atoms): 21 s on 4 vCPUs (Intel Xeon).", "r²SCAN single point (24 atoms, 20 k-points, spin-polarised): 1.8 min on 4 vCPUs (Intel Xeon).", "r²SCAN single point, 4 runs (24 atoms): from 14 s (72 k-points, light settings) to 55 s (72 k-points, spin-polarised, light settings) on 16 vCPUs (Intel Xeon), summing to 2.2 min.", "r²SCAN relaxation (24 atoms, 84 k-points, 4 steps): 43 s on 16 vCPUs (Intel Xeon).", "r²SCAN single point with band energies (24 atoms, 84 k-points, bands at 74 k-points): 66 s on 16 vCPUs (Intel Xeon).", "Together these used 73 vCPU-minutes."]}}